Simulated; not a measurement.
{"formula": "ScNi9Sn2", "space_group": "P4/mmm", "property": "Bader charges", "method": {"name": "r²SCAN, with Bader's analysis of the density", "program": "our DFT code", "known_error": "In our tests on over 100 crystals, our DFT code's and VASP's mean charges of an element differed by 0.01 e in the median, and by about 0.3 e at most, in perchlorates, where our DFT code's match a calculation with all the electrons."}, "notes": ["Sites are numbered by element in the order of the structure's list, and are given only where an element's atoms differ by 0.05 e or more.", "A Bader charge is not an oxidation state: in a salt it's usually smaller, and in an alloy it also counts how the atoms share the space.", "Our own script averages the atoms' charges, and gives any maximum of the density on a bond between two like atoms of a non-metal or metalloid to those atoms.", "Electrons between the atoms, as in an electride, count as an atom's unless the density has a maximum there.", "The values leave out spin–orbit coupling."], "caution": "The crystal's structure or ground state is in some doubt; see the notes after the results.", "values": {"mean_charges_e": {"Sc": 1.51, "Ni": -0.29, "Sn": 0.57}, "charges_of_unlike_sites_e": {"Ni1": -0.46, "Ni2": -0.19, "Ni3": -0.2, "Ni4": -0.35}, "mean_basin_volumes_Å3": {"Sc": 9.3, "Ni": 12.4, "Sn": 14.7}}, "structure": {"cell": {"a": 3.695, "c": 10.983}, "sites": [["Sc", "1a", 0, 0, 0], ["Ni", "1c", 0.5, 0.5, 0], ["Ni", "2e", 0, 0.5, 0.5], ["Ni", "2h", 0.5, 0.5, 0.3347], ["Ni", "4i", 0, 0.5, 0.1662], ["Sn", "2g", 0, 0, 0.3324]], "relaxed_in": "r²SCAN", "starting_structure": "a calculated one from the Alexandria database"}, "ground_state": {"method": "r²SCAN", "program": "our DFT code", "energy_above_hull_meV_per_atom": 28, "magnetic_order": "ferromagnetic", "kind_of_order_is_decided_in_this_method": false}, "notes_on_the_results": {"notes": ["The remaining notes are on the crystal's structure and ground state.", "The magnetic order is undecided, since the lowest states are too close to rank with confidence. DFT often gives a metal weak moments that the real one lacks, so this one's may not be real."]}, "run_times": {"this_property": ["Our DFT code, r²SCAN single point with Bader charges (12 atoms, 784 k-points, spin-polarised): 68 s on 16 vCPUs (AMD EPYC)."]}}